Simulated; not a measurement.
{"formula": "Sr2Pd3CuSb4", "space_group": "P-4m2", "property": "plasma frequency and Fermi velocity", "method": {"name": "r²SCAN", "program": "The DFT code and BoltzTraP2 26.3.1", "known_error": "In our tests on 28 metals, its plasma frequencies missed the measured ones by 13% in the median and were mostly too high, most of all in the magnets Fe and FeSn, at 1.7 and 2.6 times the measured."}, "notes": ["BoltzTraP2 interpolated the bands from 1470 irreducible k-points. The sums over the Fermi surface are at 300 K, without spin–orbit coupling. The plasma frequency is Drude's, unscreened. All electrons are taken to have one mean free path λ, which isn't calculated. Correlations that make electrons heavier are left out."], "values": {"plasma_frequency_eV": 4.19, "rms_fermi_velocity_1e5_m_per_s": 6.41, "resistivity_times_mean_free_path_1e-16_ohm_m2": 18.8, "lowest_plasma_frequency_eV": 3.44, "highest_plasma_frequency_eV": 4.52, "resistivity_times_mean_free_path_along_best_axis_1e-16_ohm_m2": 16.2, "resistivity_times_mean_free_path_along_worst_axis_1e-16_ohm_m2": 27.8}, "structure": {"cell": {"a": 4.633, "c": 10.838}, "sites": [["Sr", "2g", 0, 0.5, 0.2399], ["Pd", "1a", 0, 0, 0], ["Pd", "2g", 0, 0.5, 0.6291], ["Cu", "1b", 0.5, 0.5, 0], ["Sb", "1c", 0.5, 0.5, 0.5], ["Sb", "1d", 0, 0, 0.5], ["Sb", "2g", 0, 0.5, 0.8742]], "relaxed_in": "r²SCAN", "starting_structure": "a calculated one from the Alexandria database"}, "ground_state": {"method": "r²SCAN", "program": "dft", "energy_above_hull_meV_per_atom": 6, "magnetic_order": "none"}, "notes_on_the_results": {"notes": ["The plasma frequency is 4.52 eV in the ab plane and 3.44 along c, with a root mean square of 4.19. On their own k-mesh, these sums have 0.38 states per eV and atom at the Fermi level.", "The resistivity times λ is 16.2 × 10⁻¹⁶ Ω m² in the ab plane and 27.8 along c, with a harmonic mean of 18.8."]}, "run_times": {"this_property": ["r²SCAN single point with band energies (10 atoms, 196 k-points, bands at 40 k-points): 20 s on 4 vCPUs (AMD EPYC).", "r²SCAN single point with band energies, 9 runs (10 atoms, 196 k-points): from 22 s (bands at 98 k-points) to 49 s (bands at 320 k-points) on 16 vCPUs (AMD EPYC), summing to 5.0 min.", "BoltzTraP2, band interpolation and Boltzmann transport, 5 runs (10 atoms): from 4 s (5 bands, 40 irreducible k-points) to 18 s (6 bands, 1,470 irreducible k-points) on 4 vCPUs (AMD EPYC), summing to 40 s.", "Together these used 85 vCPU-minutes."]}}